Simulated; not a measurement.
{"formula": "Ba2SiSe2S2", "space_group": "P2_1/m", "property": "band gap", "method": {"name": "HSE06, without phonons or spin–orbit coupling, but for the values that name the coupling", "program": "dft", "known_error": "In our tests on 150 semiconductors to which it gave 1 to 4 eV, HSE06 missed the measured gap by 0.3 eV on average, and was up to about 1 eV too narrow in ionic ones."}, "notes": ["HSE06's band edges were sought on its k-mesh, at points where the ground state's bands lie at or near their edges, and where its own levels pointed to a narrower gap. So a place that symmetry doesn't fix is usually taken from those bands, and is only rough.", "Coordinates of k are in the reciprocal axes of the conventional cell."], "structure": {"cell": {"a": 6.559, "b": 6.989, "c": 9.113, "beta": 109.89}, "sites": [["Ba", "2e", 0.1688, 0.25, 0.4053], ["Ba", "2e", 0.296, 0.25, 0.9637], ["Si", "2e", 0.6958, 0.25, 0.7797], ["Se", "4f", 0.476, 0.5079, 0.7128], ["S", "2e", 0.8459, 0.25, 0.029], ["S", "2e", 0.9145, 0.25, 0.6542]], "relaxed_in": "r²SCAN+rVV10", "starting_structure": "a calculated one from the Open Quantum Materials Database"}, "values": {"band_gap_eV": 3.4, "gap_type": "indirect, but nearly direct", "valence_top_at": "Γ", "conduction_bottom_at": "near k = (0.17, 0, 0.16)", "least_direct_gap_eV": 3.42, "least_direct_gap_at": "near k = (0.17, 0, 0.16)", "band_gap_with_spin_orbit_eV": 3.37}, "ground_state": {"method": "r²SCAN+rVV10", "program": "dft", "energy_above_hull_meV_per_atom": 37, "band_gap_eV": 2.89, "magnetic_order": "none"}, "notes_on_the_results": {"notes": ["At their nearest, the two edges' k-points lie 0.24 Å⁻¹ apart.", "The gap with spin–orbit coupling is HSE06's, less the 0.03 eV that the coupling takes from the gap in r²SCAN on this structure.", "The remaining notes are on the crystal's structure and ground state.", "The crystal lies 37 meV per atom above another structure of this formula, one from OQMD in space group P2_1/m too but with its atoms arranged differently."]}, "run_times": {"this_property": ["HSE06 single point with band energies (14 atoms, 24 k-points, bands at 5 k-points): 22 s on 16 vCPUs (AMD EPYC).", "r²SCAN single point, 2 runs (14 atoms): 11 s (24 k-points) and 21 s (96 k-points) on 4 vCPUs (AMD EPYC).", "r²SCAN single point with band energies (14 atoms, 24 k-points, bands at 85 k-points): 11 s on 16 vCPUs (AMD EPYC).", "r²SCAN single point with band energies, 2 runs (14 atoms, 24 k-points): 15 s (bands at 10 k-points) and 21 s (bands at 32 k-points) on 4 vCPUs (AMD EPYC).", "r²SCAN+SOC single point with band energies (14 atoms, 24 k-points, with a search for the band edges over many further k-points): 23 s on 16 vCPUs (AMD EPYC).", "Together these used 19 vCPU-minutes.", "Of these, the runs added for a study of the band edges with spin–orbit coupling (methods run: r²SCAN, r²SCAN+SOC) used 14 vCPU-minutes.", "A calculation may also rest on runs that weren't added for it."]}}